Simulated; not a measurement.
{"material": "amorphous Zn₈₀Si₁₄Sn₆ oxide", "family": "amorphous oxide semiconductors", "design": {"base": "Zn", "second": "Sn", "second_percent": 6, "third": "Si", "third_percent": 14, "fourth": null, "fourth_percent": 0}, "nominal_atomic_percent": {"O": 54.55, "Si": 6.36, "Sn": 2.73, "Zn": 36.36}, "method": "One cell of this glass, which learned potentials quenched from the melt and DFT then relaxed. One cell's values scatter about the glass's. Springs kept the hot anions from pairing. So fast a quench leaves more disorder than a real glass has, and the composition may really crystallise or unmix. VASP then calculated the cells in r²SCAN+rVV10 at one k-point, without spin. A cell counts as relaxed if no force is over 0.15 eV/Å. A learned potential proposes how the ions follow a strain or a field, and directions in which it slides are pinned. That can leave one cell's modulus a fifth too high. The moduli are Voigt's averages, an upper bound. Neighbours are counted within 1.32 times the cation's usual distance to its three nearest anions, and their means are over the cations. The mean bond length averages each kind of bond's median. The formation energy is from the elements' crystals and molecules, whose runs had their own cutoff and k-meshes, with no correction. The electrons' responses are plain r²SCAN's. The spectrum is of independent electrons on a finer mesh, with the empty bands raised by HSE06's shift. Tauc's line is fitted where α is 30,000 to 200,000 per cm, and no gap is given where it ends well below the cells' lowest transitions. The index is at 633 nm, from ε∞ in a finite field, with that spectrum's dispersion.", "check_against_measurements": {"summary": "Against measurements on dense films and bulk glasses of oxides and oxynitrides, this method's mean error, and its root-mean-square error in a change, were: density 1% low and 5% (45 cases); Young's modulus 18% low and 21% (29 cases); index 1% high and 3% (34 cases); dielectric constant κ 3% low and 37% (76 cases); Tauc gap 13% low and 23% (31 cases, and 1 with no value). Over amorphous materials of all sorts, they were 1% high and 2% for 50 bond lengths, and 1% high and 13% for 53 coordination numbers. No formation energy or thermal conductivity was compared.", "properties": {"density": {"bar": "met", "least_change_taken_as_resolved": "12%"}, "Young's modulus": {"bar": "missed, with an error in a change of 21% (23% among films), against a bar of 11% and 64% for predicting no change", "least_change_taken_as_resolved": "26%"}, "refractive index": {"bar": "missed, with an error in a change of 4.1% among films, against a bar of 3.5% and 19% for predicting no change", "least_change_taken_as_resolved": "7%"}, "dielectric constant κ": {"bar": "missed, with an error in a change of 37% (45% among films), against a bar of 15% and 90% for predicting no change", "least_change_taken_as_resolved": "57%"}, "mean bond length": {"bar": "missed, with an error in a change of 2.7% among films, against a bar of 2% and 22% for predicting no change", "least_change_taken_as_resolved": "4%"}, "mean coordination number": {"bar": "missed, with an error in a change of 13% (15% among films), against a bar of 10% and 69% for predicting no change", "least_change_taken_as_resolved": "17%"}}}, "atoms_in_the_cell": {"O": 54, "Si": 6, "Sn": 3, "Zn": 36}, "density_g_per_cm3": 5.364, "youngs_modulus_gpa": 97.557, "mean_coordination": 4.422, "mean_bond_length_angstrom": 1.965, "formation_energy_ev_per_atom": -1.839, "bulk_modulus_gpa": 108.798, "shear_modulus_gpa": 36.117, "failures": [], "structure_from_the_learned_potential": {"cubic_cell_side_angstrom": 10.539, "positions_angstrom": {"O": [[7.787, 9.204, 6.467], [4.034, 2.242, 6.198], [10.129, 7.299, 3.345], [9.46, 8.524, 9.127], [4.062, 1.807, 0.158], [6.32, 9.541, 9.473], [1.017, 10.064, 9.088], [0.154, 3.707, 1.742], [0.858, 8.209, 0.487], [8.623, 0.931, 7.989], [7.775, 4.238, 7.471], [1.262, 6.705, 5.171], [5.28, 4.394, 9.169], [0.61, 4.18, 7.242], [1.276, 7.391, 8.535], [3.263, 3.326, 2.259], [4.234, 10.017, 2.528], [8.032, 1.788, 5.298], [3.501, 0.366, 8.145], [7.64, 5.208, 1.303], [7.351, 7.031, 4.13], [0.153, 9.818, 6.0], [8.104, 8.069, 1.247], [5.818, 7.042, 6.787], [5.005, 10.32, 5.944], [5.148, 5.429, 3.159], [5.509, 4.348, 5.653], [5.326, 7.628, 1.37], [8.289, 2.194, 2.271], [9.035, 0.559, 0.31], [1.841, 0.817, 1.23], [0.641, 2.487, 9.429], [5.86, 1.386, 7.948], [7.282, 9.83, 3.468], [2.722, 8.833, 6.267], [7.456, 2.624, 10.254], [2.651, 0.69, 4.15], [10.248, 10.346, 2.716], [8.717, 4.429, 4.334], [2.092, 6.182, 2.713], [1.909, 8.671, 3.455], [7.177, 6.816, 9.245], [1.178, 1.674, 6.933], [5.285, 2.035, 3.37], [9.753, 5.381, 9.703], [2.617, 4.073, 4.732], [9.423, 6.717, 6.642], [3.817, 7.544, 9.165], [3.118, 5.791, 7.475], [0.603, 2.161, 4.012], [2.374, 5.328, 10.085], [6.512, 0.592, 1.086], [4.731, 7.92, 4.25], [2.85, 3.176, 8.411]], "Si": [[4.549, 0.947, 7.019], [0.506, 8.521, 9.514], [1.311, 2.906, 7.989], [2.642, 6.449, 8.923], [1.191, 7.196, 3.622], [7.827, 1.518, 0.857]], "Sn": [[3.612, 9.505, 4.519], [4.482, 3.761, 3.948], [3.631, 1.334, 2.176]], "Zn": [[0.447, 7.937, 6.435], [8.969, 8.891, 2.775], [9.032, 6.338, 4.753], [0.694, 0.073, 4.325], [1.634, 4.225, 2.892], [2.185, 2.214, 5.313], [4.3, 3.948, 7.305], [9.526, 5.162, 7.842], [0.587, 4.431, 10.527], [6.679, 8.731, 4.963], [4.115, 7.82, 7.126], [6.013, 9.376, 2.026], [8.669, 6.596, 0.091], [6.66, 4.404, 10.477], [1.783, 10.3, 7.215], [5.574, 7.744, 9.975], [6.804, 6.652, 2.299], [8.118, 7.72, 7.72], [6.351, 5.595, 7.954], [8.105, 9.373, 10.368], [8.828, 4.144, 2.347], [5.72, 6.281, 4.983], [6.95, 10.238, 7.793], [7.581, 2.514, 8.276], [9.586, 2.755, 4.706], [2.438, 0.933, 9.823], [10.053, 0.878, 9.22], [7.354, 3.698, 5.636], [0.102, 1.679, 2.057], [3.666, 3.738, 10.147], [1.86, 5.201, 6.123], [1.236, 9.544, 1.729], [3.945, 6.893, 2.538], [7.048, 1.198, 3.671], [5.435, 0.712, 9.907], [9.01, 0.233, 6.204]]}}, "structure_relaxed_by_dft": {"cubic_cell_side_angstrom": 10.503, "positions_angstrom": {"O": [[7.78, 9.184, 6.458], [4.02, 2.214, 6.161], [10.072, 7.251, 3.286], [9.423, 8.495, 9.108], [4.052, 1.786, 0.149], [6.308, 9.507, 9.443], [1.027, 10.018, 9.061], [0.136, 3.679, 1.734], [0.867, 8.139, 0.486], [8.612, 0.944, 7.967], [7.746, 4.247, 7.438], [1.238, 6.658, 5.119], [5.261, 4.378, 9.121], [0.582, 4.155, 7.185], [1.273, 7.359, 8.485], [3.249, 3.307, 2.237], [4.225, 9.961, 2.502], [8.022, 1.809, 5.306], [3.5, 0.328, 8.097], [7.636, 5.217, 1.304], [7.313, 7.022, 4.144], [0.149, 9.774, 5.962], [8.063, 8.07, 1.266], [5.811, 7.071, 6.77], [4.991, 10.255, 5.883], [5.146, 5.395, 3.122], [5.467, 4.347, 5.644], [5.3, 7.587, 1.354], [8.246, 2.202, 2.289], [9.015, 0.585, 0.339], [1.826, 0.807, 1.22], [0.614, 2.499, 9.405], [5.847, 1.375, 7.901], [7.241, 9.802, 3.492], [2.688, 8.788, 6.225], [7.416, 2.635, 10.222], [2.648, 0.686, 4.117], [10.198, 10.307, 2.71], [8.691, 4.427, 4.34], [2.072, 6.133, 2.663], [1.884, 8.63, 3.422], [7.162, 6.759, 9.233], [1.148, 1.655, 6.909], [5.276, 2.024, 3.355], [9.748, 5.395, 9.684], [2.614, 4.058, 4.709], [9.402, 6.71, 6.63], [3.803, 7.535, 9.139], [3.125, 5.766, 7.445], [0.609, 2.168, 3.998], [2.377, 5.304, 10.057], [6.49, 0.587, 1.09], [4.675, 7.846, 4.216], [2.824, 3.147, 8.384]], "Si": [[4.546, 0.916, 6.972], [0.509, 8.474, 9.481], [1.283, 2.895, 7.96], [2.641, 6.423, 8.893], [1.169, 7.149, 3.569], [7.788, 1.538, 0.871]], "Sn": [[3.581, 9.447, 4.47], [4.467, 3.744, 3.921], [3.62, 1.314, 2.159]], "Zn": [[0.48, 7.901, 6.414], [8.912, 8.865, 2.825], [9.001, 6.338, 4.752], [0.697, 0.075, 4.301], [1.607, 4.176, 2.892], [2.176, 2.197, 5.295], [4.286, 3.911, 7.289], [9.495, 5.168, 7.832], [0.594, 4.404, 10.5], [6.623, 8.713, 4.996], [4.099, 7.828, 7.112], [6.008, 9.328, 2.014], [8.678, 6.61, 0.121], [6.682, 4.454, 10.4], [1.768, 10.258, 7.175], [5.566, 7.7, 9.938], [6.779, 6.631, 2.313], [8.078, 7.693, 7.698], [6.315, 5.594, 7.902], [8.084, 9.365, 10.356], [8.795, 4.145, 2.361], [5.674, 6.263, 4.971], [6.975, 10.219, 7.794], [7.564, 2.526, 8.243], [9.606, 2.798, 4.78], [2.443, 0.906, 9.782], [10.027, 0.868, 9.209], [7.311, 3.701, 5.606], [0.067, 1.665, 2.043], [3.659, 3.715, 10.126], [1.862, 5.184, 6.097], [1.216, 9.506, 1.707], [3.915, 6.842, 2.488], [7.035, 1.202, 3.692], [5.436, 0.721, 9.865], [8.992, 0.246, 6.17]]}}, "run_times": ["melt and quench on the learned potential PET-MAD-S 1.6 (with VASP's single points, to correct its pressure), 6 runs (99 atoms): 1,760 to 2,368 s each on 16 vCPUs (AMD EPYC, Intel Xeon).", "r²SCAN+rVV10 relaxation in VASP, 6 runs (99 atoms): 572 to 3,476 s each on 16 vCPUs (AMD EPYC, Intel Xeon).", "r²SCAN response to a field in VASP, 4 runs (99 atoms): 1,570 to 2,674 s each on 16 vCPUs (AMD EPYC, Intel Xeon).", "r²SCAN+rVV10 force constants in VASP, 4 runs (99 atoms): 1,361 to 2,051 s each on 16 vCPUs (AMD EPYC, Intel Xeon).", "r²SCAN+rVV10 elastic constants in VASP, 6 runs (99 atoms): 1,983 to 3,309 s each on 16 vCPUs (AMD EPYC).", "HSE06 levels in VASP, 4 runs (99 atoms): 201 to 317 s each on 16 vCPUs (AMD EPYC, Intel Xeon).", "r²SCAN optical spectrum in VASP, 4 runs (99 atoms): 1,456 to 2,702 s each on 16 vCPUs (AMD EPYC, Intel Xeon)."]}